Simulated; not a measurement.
{"formula": "NaPu(SO4)2", "space_group": "I-4", "property": "refractive index and optical absorption", "method": {"name": "r²SCAN by independent particles, moved to HSE06's gap, without excitons, local fields, phonons or spin–orbit coupling", "program": "dft", "known_error": "We have no test on magnets, and in our tests on 54 other crystals with direct gaps over 1.2 eV, it missed the refractive index measured below the gap by 3% on average."}, "notes": ["Spin–orbit coupling, which is left out, splits a partly filled f shell, and may change the gap and this spectrum markedly.", "The onsets share the error of HSE06's gap. We have no test on such magnets, and in our tests on four magnetic dioxides of actinides HSE06 missed the measured gap by 0.3 eV on average.", "The remaining notes are on the crystal's structure and ground state.", "A partly filled 5f shell has several states in r²SCAN, and a calculation can end in one that is up to 0.1 eV per atom above the lowest, with another gap and another ranking of the magnetic orders.", "r²SCAN puts the filled 5f levels of plutonium too high and the empty ones too low, so the real gap may be much wider than r²SCAN's, as it was by 1.5 to 2 eV in our tests of three dioxides.", "With spin–orbit coupling a gap in r²SCAN is usually too narrow, so it needn't be nearer the real one than the gap without.", "r²SCAN can choose the wrong magnetic order, or give one to a crystal that really has none."], "caution": "Some of these results are doubtful; see the notes after them.", "structure": {"cell": {"a": 4.929, "c": 11.542}, "sites": [["Na", "2a", 0, 0, 0], ["Pu", "2c", 0, 0.5, 0.25], ["S", "2b", 0, 0, 0.5], ["S", "2d", 0, 0.5, 0.75], ["O", "8g", 0.1019, 0.2694, 0.8201], ["O", "8g", 0.0995, 0.7731, 0.4272]], "relaxed_in": "r²SCAN", "starting_structure": "a calculated one from the Open Quantum Materials Database"}, "values": {"refractive_index_at_long_wavelengths": 1.7, "electronic_permittivity": 2.9, "refractive_index_at_589_nm": 1.72, "refractive_index_at_589_nm_by_polarisation": {"across c": 1.72, "along c": 1.71}, "birefringence_at_long_wavelengths": 0.013, "birefringence_at_589_nm": 0.013, "abbe_number": 62, "onset_of_direct_absorption_at_1_per_μm_eV": 3.62, "onset_above_band_gap_eV": 0.07, "onset_of_direct_absorption_at_10_per_μm_eV": 6.66, "direct_absorption_at_589_nm_per_μm": 0, "efficiency_of_an_ideal_solar_cell_0.5_μm_thick_by_direct_absorption_percent": 0.6}, "ground_state": {"method": "r²SCAN", "program": "dft", "energy_above_hull_meV_per_atom": 0, "magnetic_order": "ferromagnetic", "kind_of_order_is_decided_in_this_method": false}, "notes_on_the_results": {"notes": ["Every transition is moved up by 2.72 eV, which makes the least direct gap 3.62 eV, as in HSE06. The band gap in HSE06 is 3.55 eV, and without phonons nothing is absorbed between the two.", "The transition across r²SCAN's least direct gap, at Γ, is forbidden or nearly so: its Kane energy 2|p|²/m is under 0.01 eV. No transition at that point up to 3.0 eV higher has a mean Kane energy of 1 eV.", "Up to 11 eV, the mean ε₂, smoothed by 0.1 eV, has peaks of 0.69 at 6.8 eV, 0.87 at 7.9 eV and 1.2 at 9.3 eV.", "The shift exceeds the gap that it corrects, so the strength of the absorption near the edge is uncertain. Where that absorption is strong, the index is uncertain too, even at long wavelengths. In a magnet one shift for all transitions is crude, and those within an ion's own shell, which colour many such crystals, are missing. Its magnetic order, with its orbitals, has less symmetry than the given structure, and so adds to any difference between polarisations. Domains, or warmth, would average that part out. With Pu, spin–orbit coupling could lower the edge by anything from almost nothing to about 1.2 eV, and no value from this spectrum is corrected for that. If p, d or f levels of Pu form a band edge, spin–orbit coupling mixes them, which can brighten a weak or forbidden transition, though not one that parity forbids. r²SCAN misplaces the f levels of Pu, so the transitions from or to them are unreliable.", "The order of its spins splits polarisations that the given structure makes alike, so the spread of the onsets is unsure, and the birefringence may owe something to that order.", "The remaining notes are on the crystal's structure and ground state.", "The ground state's moments on plutonium are the spins alone, without the orbital moments that spin–orbit coupling brings. The real moments on plutonium, and their order, may be quite different, or they may vanish.", "The magnetic order is undecided, since the lowest states are too close to rank with confidence.", "The gap depends on the order: in r²SCAN and on the same k-points, another state, with opposed spins and no net moment, has a gap that is 0.06 eV wider.", "A distortion to a lower symmetry strains the crystal by up to 2.3% and shifts atoms by up to 0.10 Å, which is averaged out in the structure that is given."]}, "run_times": {"this_property": ["HSE06 single point with band energies, 2 runs (12 atoms, 45 k-points, bands at 6 k-points, spin-polarised): 1.7 to 7.9 min each on 16 vCPUs.", "PBEsol+U single point, 2 runs (12 atoms, 3×3×3 k-mesh, spin-polarised): 11 to 21 s each on 4 vCPUs (Intel Xeon).", "PBEsol+U search for the lowest filling of the orbitals (12 atoms, 3×3×3 k-mesh, spin-polarised, light settings): 35 s on 4 vCPUs (Intel Xeon).", "r²SCAN single point with independent-particle optics, 2 runs (12 atoms, 288 k-points, spin-polarised): 2.2 min (1 k-point for the optics, 28 empty bands) and 6.0 min (45 empty bands, k·p interpolation between the k-points) on 16 vCPUs (Intel Xeon).", "Together these used 4.8 vCPU-hours."]}}